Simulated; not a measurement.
{"formula": "Rb3LaEr2Te6", "space_group": "C2/m", "property": "electric field gradients and quadrupole couplings", "method": {"name": "r²SCAN+rVV10", "program": "our DFT code", "known_error": "In our tests on 74 crystals, 83 quadrupole couplings of various elements lay typically 10% from the measured ones, and within 25% four times in five, though small ones can be far off."}, "notes": ["The gradients are for atoms at rest. Vzz is the tensor's principal value of largest size. A coupling is the size of eQVzz/h, for the isotope's tabulated quadrupole moment Q (Stone, IAEA, INDC(NDS)-0833, 2021). A site's number counts its element's sites in the structure's order.", "Spin–orbit coupling is left out, which can move the gradients at and beside Te. In our tests it moved some heavy elements' by next to nothing, and Bi's in Bi₂Se₃ by over half.", "Any hyperfine field from the 4f moments of Er is left out.", "The remaining notes are on the crystal's structure and ground state.", "Er is calculated as trivalent, with its 4f electrons held in the core, so their moment and levels are left out. Its PAW file is pslibrary's, regenerated with an added f projector that was set by agreement with VASP.", "The ground state leaves out spin–orbit coupling, which may narrow its gap.", "The gap in r²SCAN+rVV10 is typically 20 to 30% too narrow, by our tests."], "values": {"sites": {"Rb1": {"Vzz_1e21_V_per_m2": -3.58, "asymmetry": 0.04, "isotope": "87Rb", "quadrupole_coupling_size_MHz": 11.6, "highest_NQR_line_MHz": 5.79}, "Rb2": {"Vzz_1e21_V_per_m2": -3.39, "asymmetry": 0.09, "isotope": "87Rb", "quadrupole_coupling_size_MHz": 10.9, "highest_NQR_line_MHz": 5.47}, "La": {"Vzz_1e21_V_per_m2": 2.32, "asymmetry": 0.12, "Vzz_axis": "at 60° to its shortest bond (to Te)", "isotope": "139La", "quadrupole_coupling_size_MHz": 11.5, "highest_NQR_line_MHz": 2.47}, "Er": {"Vzz_1e21_V_per_m2": null}, "Te1": {"Vzz_1e21_V_per_m2": -3.87, "asymmetry": 0.44}, "Te2": {"Vzz_1e21_V_per_m2": -3.78, "asymmetry": 0.36}}}, "structure": {"cell": {"a": 7.853, "b": 13.603, "c": 8.827, "beta": 107.29}, "sites": [["Rb", "2a", 0, 0, 0], ["Rb", "4g", 0, 0.3377, 0], ["La", "2d", 0, 0.5, 0.5], ["Er", "4h", 0, 0.1672, 0.5], ["Te", "4i", 0.2201, 0, 0.7017], ["Te", "8j", 0.2416, 0.3265, 0.7036]], "relaxed_in": "r²SCAN+rVV10", "starting_structure": "a calculated one from the Alexandria database"}, "ground_state": {"method": "r²SCAN+rVV10", "program": "our DFT code", "energy_above_hull_meV_per_atom": 6, "magnetic_order_without_4f_moments": "none"}, "notes_on_the_results": {"notes": ["In 10²¹ V/m², Vzz comes out as +0.27 (asymmetry 0.70) at Er. That isn't given as a value, since the 4f electrons are frozen as a round shell, which leaves out their own gradient."]}, "run_times": {"this_property": ["Our DFT code, r²SCAN+rVV10 single point with electric field gradients (12 atoms, 100 k-points): 18 s on 16 vCPUs (Intel Xeon)."]}}